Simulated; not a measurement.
{"formula": "Nb2Co2Ga", "space_group": "P4/mbm", "property": "magnetocrystalline anisotropy and orbital moments", "method": {"name": "r²SCAN with spin–orbit coupling, in the projected form, by second variation, summed by tetrahedra, without the spins' canting", "program": "dft", "known_error": "On 20 ferromagnetic metals in our tests, given their measured structures and orders, it had the measured easy direction for 16 and the anisotropy constant within a factor of two for 10, but another order can reverse its sign. r²SCAN has no unique form for spins that can tilt. On 60 random magnets with small cells, in the DFT code but with smearing, older PAW data and coarser k-meshes, the spin–orbit part in its multicollinear form, which we trust less, differed from the projected form's by a median of 21%, and had the other sign for 6."}, "notes": ["The anisotropy is for 0 K, and includes the dipolar energy. We haven't tested the orbital moments against measurements.", "The remaining notes are on the crystal's structure and ground state.", "r²SCAN puts the magnetic metals Cr, Fe and Co too low in energy beside many of their compounds, so one that has been made can seem unstable, most of all where that element is among its competing phases.", "r²SCAN can give a metal moments that are too large, or that the real one lacks, and can choose the wrong order."], "structure": {"cell": {"a": 6.825, "c": 3.094}, "sites": [["Nb", "4g", 0.1718, 0.6718, 0], ["Co", "4h", 0.3709, 0.8709, 0.5], ["Ga", "2b", 0, 0, 0.5]], "relaxed_in": "r²SCAN", "starting_structure": "a calculated one from the Alexandria database"}, "values": {"anisotropy_constant_MJ_per_m3": 0.52, "anisotropy_energy_meV_per_magnetic_atom": 0.12, "easy_axis": "c", "direction_is_clear_of_the_k_point_error": true, "orbital_moments_μB": {"spins along c": {"Nb": 0.006, "Co": 0.043}, "spins along a": {"Nb": 0.001, "Co": 0.042}}}, "ground_state": {"method": "r²SCAN", "program": "dft", "energy_above_hull_meV_per_atom": 126, "magnetic_order": "antiferromagnetic"}, "notes_on_the_results": {"notes": ["In the calculated order, spins are parallel out to 3.09 Å, and opposed in all of the Co–Co pairs at 3.79 Å and in none at 3.97 Å. The real crystal's pattern can be another.", "Spin–orbit coupling is added to the collinear state by second variation. In r²SCAN the spin moments within atomic spheres are Co ±1.00 μB.", "The easy axis is c. Spins at right angles to it, along a, cost 0.117 meV per magnetic atom more, so K = 0.52 MJ/m³, to within about 0.01 from the k-points and how they are summed.", "In meV per magnetic atom, the energy along a less that along c is made of +0.112 from spin–orbit coupling in second variation with smearing, +0.000 from removing the smearing and +0.005 from the dipolar fields between the atoms (without a sample's shape). Half the change in each element's spin–orbit energy is Nb +0.028, Co +0.080, Ga +0.001. That splits what two elements cause together equally between them, and would add up to the first part if second order were exact.", "Orbital moments are means over a site's atoms, projected on orthogonalised (Löwdin) atomic orbitals, in second variation, and positive where parallel to the atom's spin.", "The dipolar part is summed over the spin density of the run without spin–orbit coupling. It leaves out each atom's field on itself, taking an atom to be all the points that lie nearest to it.", "In its projected form, r²SCAN sees the spin density only along the direction that is being tested, so a tilt of the spins away from that direction has no exchange field. Symmetry lets the spins cant when they lie along some of these directions. The projected form leaves out the energy of that canting, which can exceed the whole anisotropy, and reverse its sign.", "The finest k-mesh has 2,048 points. The directions' energies are summed on it by tetrahedra, which have no smearing but converge more slowly with the k-mesh. The density, the spin and orbital moments and the elements' shares have a Gaussian smearing of 0.1 eV. The PAW data and the cutoff, of 561 eV, are the defaults of the DFT code."]}, "run_times": {"this_property": ["r²SCAN single point (10 atoms, 256 k-points, spin-polarised): 38 s on 4 vCPUs (Intel Xeon).", "NumPy and SciPy, dipolar sum over the spin density: 6 s on 4 vCPUs (Intel Xeon).", "r²SCAN single point with force-theorem magnetic anisotropy, continued from the converged state (10 atoms, 256 k-points, 2,048-point k-mesh for the non-self-consistent bands, spin-polarised): 5.7 min on 4 vCPUs (Intel Xeon).", "Together these used 26 vCPU-minutes."]}}